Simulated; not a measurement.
{"formula": "Bi2Ge2O7", "space_group": "C2/m", "property": "surface energy and band edges", "of": {"face": "(0 0 1)", "termination": "half a plane of Bi, with 3 O at 1.21 Å beneath it as cut"}, "method": {"name": "r²SCAN on a slab, with HSE06 for the band edges that are marked so", "program": "dft", "known_error": "In our tests on ten faces, ionisation energies were on average 0.4 eV off in HSE06 and 0.8 in r²SCAN, and up to 1.1 and 1.7 too low (MgO), and seven faces' affinities 0.3 and 0.4 eV off on average, and up to 0.9 and 1.2; the surface energy is untested."}, "notes": ["The cut leaves half of one plane on each side, and a face that ends in a whole plane can have very different values.", "The cut breaks 18.0 Bi–O (2.29 to 2.46 Å) bonds per nm², for the two new faces together.", "The slab is bare and stoichiometric. A learned potential (PET-OMat) chose its cut and starting positions, from which r²SCAN relaxed it, with its middle held. A reconstruction may have been missed.", "The remaining notes are on the crystal's structure and ground state.", "With spin–orbit coupling a gap in r²SCAN is usually too narrow, so it needn't be nearer the real one than the gap without."], "caution": "Some of these results are doubtful; see the notes after them.", "structure": {"cell": {"a": 7.324, "b": 9.102, "c": 4.935, "beta": 99.45}, "sites": [["Bi", "4g", 0, 0.2992, 0], ["Ge", "4i", 0.2296, 0, 0.4336], ["O", "2c", 0, 0, 0.5], ["O", "4i", 0.3816, 0, 0.7513], ["O", "8j", 0.2614, 0.1588, 0.2494]], "relaxed_in": "r²SCAN", "starting_structure": "a calculated one, made by putting other elements into a structure from the Materials Project or the Crystallography Open Database and relaxing it with the learned potential PET-OMat", "slab": {"atoms": 55, "thickness_A": 24.3, "surface_cell": {"a": 5.84, "b": 5.84, "gamma": 102.4}}}, "values": {"surface_energy_J_per_m2": 0.49, "ionisation_energy_eV": 4.1, "electron_affinity_eV": 1.68, "ionisation_energy_hse06_eV": 4.55, "electron_affinity_hse06_eV": 1.39, "gap_at_face_eV": 2.43, "tensile_surface_stress_averaged_over_directions_N_per_m": 0.3, "outer_atoms_move_out_from_slab_middle_A": {"Bi": -0.29}}, "ground_state": {"method": "r²SCAN", "program": "dft", "energy_above_hull_meV_per_atom": 48, "magnetic_order": "none"}, "notes_on_the_results": {"notes": ["Relaxed in a learned potential, the crystal itself gains a little by distorting, which may have lowered this surface energy by up to 0.04 J/m².", "The values leave out spin–orbit coupling, which takes the crystal's gap from 2.43 to 2.06 eV, and can move both band edges.", "The remaining notes are on the crystal's structure and ground state.", "Learned potentials relaxed some other structures of this formula and put them higher, and DFT didn't calculate them, so one may still be lower.", "Without spin–orbit coupling, a wide gap in r²SCAN of an oxide of Bi is typically within about 10% of the measured edge of absorption."]}, "run_times": {"this_property": ["The learned potential PET-OMat, first guess at the structure, which DFT may not use (11 atoms): 9 s on 4 vCPUs (AMD EPYC).", "The learned potential PET-OMat, screening and relaxations of candidate slabs, 3 runs (at most 128 atoms): from 54 s (1 face) to 12 min (13 faces) on 16 vCPUs (Intel Xeon), summing to 14 min.", "r²SCAN relaxation in a fixed cell, 6 runs (cell with vacuum): from 18 s (33 atoms, 12 k-points, 8 steps) to 45 s (55 atoms, 12 k-points, 6 steps) on 16 vCPUs (AMD EPYC), summing to 2.6 min.", "r²SCAN single point, 7 runs (cell with vacuum): from 8 s (33 atoms, 9 k-points) to 23 s (55 atoms, 16 k-points) on 16 vCPUs (AMD EPYC), summing to 1.8 min.", "r²SCAN single point, 5 runs: from 8 s (11 atoms, 90 k-points) to 21 s (33 atoms, 6 k-points, cell with vacuum) on 4 vCPUs (AMD EPYC), summing to 62 s.", "r²SCAN single point with band energies, 3 runs (cell with vacuum): from 35 s (33 atoms, 20 k-points, bands at 38 k-points) to 65 s (55 atoms, 16 k-points, bands at 38 k-points) on 16 vCPUs (AMD EPYC), summing to 2.3 min.", "r²SCAN single point with band energies, 2 runs (11 atoms, bands at 1 k-point): 7 s (54 k-points) and 8 s (75 k-points) on 4 vCPUs (AMD EPYC).", "HSE06 single point with band energies (11 atoms, 75 k-points, bands at 3 k-points): 15 s on 16 vCPUs (AMD EPYC).", "HSE06 single point, 3 runs (cell with vacuum): from 2.4 min (22 atoms, 9 k-points) to 6.8 min (33 atoms, 9 k-points) on 16 vCPUs (AMD EPYC), summing to 14 min.", "Together these used 9.4 vCPU-hours.", "These runs were for 3 cuts of its faces together."]}}